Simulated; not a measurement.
{"formula": "AlN", "space_group": "P6_3mc", "property": "a dopant's or impurity's charge states, levels and formation energy", "of": {"defect": "Br on N's site"}, "series": ["Guests on N's site in AlN (P6_3mc)", "Br on N's site in different crystals"], "results": {"r²SCAN": {"method": {"name": "r²SCAN supercell at one k-point, searched from several starting structures in PBEsol, corrected for its size, and set against HSE06's band edges, with the energies of the states that are stable or nearly so from a larger supercell of 156 atoms", "program": "VASP 6.6.1 for the supercells and the alignment of the band edges, and our DFT code for the host's permittivities, gap in HSE06 and competing phases, with our own scripts for the search, the relaxations and the size correction", "known_error": "As it's run here, against 16 measured levels of s and p elements on a site (12 in Si or Ge), this method was 0.09 eV off on average, or 7% of the gap (34% at worst), where guessing mid-gap is 31% off. That passed our mark. It gave no value for 2 more. The tests of the method as it's run here weren't blind: the calculation, and our rules for which values count, were refined after results on those cases had been seen, though nothing was fitted to them. Formation energies were checked only for 8 interstitial 3d metals in Si, and were 0.43 eV (16%) from measured ones on average, and mostly too low.", "formation_energies": "They are VASP's, all lowered by 0.14 eV, which is our DFT code's difference from it on single points at a charge of +2, each with its own elements. That is because VASP's PAW files here are lighter."}, "values": {"host_band_gap_in_HSE06_eV": 5.6, "stable_charges": null, "transition_levels": [{"charges": "+2/+1", "above_valence_band_eV": null, "below_conduction_band_eV": null}], "formation_energy_with_fermi_level_at_valence_band_top_eV": {"+2": -1.86, "+1": null}, "formation_energy_with_fermi_level_in_mid_gap_eV": 3.74, "growth_for_these_energies": {"favours_the_defect": "most", "chemical_potentials_from_elements_at_0_K_eV": {"Br": -1.67, "N": -3.26}, "in_equilibrium_with": ["elemental Al", "solid AlBr₃ from the Materials Project"]}}, "bader_charges": {"method": "Bader's partition of r²SCAN's density in our DFT code, on VASP's structures and spins, in units of e. They are usually much smaller than formal charges.", "by_the_cell's_charge": {"+2": {"guest": -0.96, "atom_that_it_replaces": -2.5, "nearest_neighbours": [{"element": "Al", "count": 4, "mean_charge": 2.49, "in_the_perfect_crystal": 2.5}]}, "0": {"guest": -0.97, "atom_that_it_replaces": -2.5, "nearest_neighbours": [{"element": "Al", "count": 4, "mean_charge": 2.16, "in_the_perfect_crystal": 2.5}]}, "−1": {"guest": -0.96, "atom_that_it_replaces": -2.5, "nearest_neighbours": [{"element": "Al", "count": 4, "mean_charge": 2.02, "in_the_perfect_crystal": 2.5}]}}}, "second_code": {"method": "Our DFT code repeated the stable states in r²SCAN as single points on VASP's structures and spins, with its own PAW files and its own energies of the elements. It then searched each for a lower electronic state, with the spin free and the atoms held. The structures, the band edges, any change in a larger supercell and any hydrogen-like estimate are taken from the first calculation, so those aren't checked.", "formation_energy_from_the_elements_in_mid_gap": {"VASP_eV": 5.46, "dft_eV": 5.32, "difference_as_percent": -2.6}, "search_by_charge": {"+2": "It found no state more than 0.05 eV lower.", "0": "It found no state more than 0.05 eV lower.", "−1": "It found no state more than 0.05 eV lower."}}}, "HSE06": {"method": {"name": "HSE06 supercell at one k-point, with the atoms relaxed from where r²SCAN left them after a search in PBEsol, and corrected for its size, with r²SCAN's changes of energy in a larger supercell of 156 atoms", "program": "Our DFT code, after the semilocal runs in VASP 6.6.1, with our own scripts for the search, the relaxations and the size correction", "known_error": "As it's run here, against 18 measured levels of s and p elements on a site (13 in Si or Ge), this method was 0.08 eV off on average, or 9% of the gap (36% at worst), and mostly too high, where guessing mid-gap is 32% off. That passed our mark. The tests of the method as it's run here weren't blind: the calculation, and our rules for which values count, were refined after results on those cases had been seen, though nothing was fitted to them."}, "values": {"host_band_gap_eV": 5.6, "stable_charges": null, "transition_levels": [{"charges": "+2/0", "above_valence_band_eV": null, "below_conduction_band_eV": null}, {"charges": "0/-1", "above_valence_band_eV": null, "below_conduction_band_eV": null}]}}, "DD-RSH-CAM": {"method": {"name": "DD-RSH-CAM supercell at one k-point, with the atoms relaxed from where r²SCAN left them after a search in PBEsol, and corrected for its size, with r²SCAN's changes of energy in a larger supercell of 156 atoms", "program": "Our DFT code, after the semilocal runs in VASP 6.6.1, with our own scripts for the search, the relaxations and the size correction", "known_error": "As it's run here, against 16 measured levels of s and p elements on a site (13 in Si or Ge), this method was 0.10 eV off on average, or 10% of the gap (42% at worst), and mostly too high, where guessing mid-gap is 31% off. That passed our mark. It gave no value for 2 more. The tests of the method as it's run here weren't blind: the calculation, and our rules for which values count, were refined after results on those cases had been seen, though nothing was fitted to them."}, "values": {"host_band_gap_eV": 6.4, "stable_charges": null, "transition_levels": [{"charges": "+2/0", "above_valence_band_eV": null, "below_conduction_band_eV": null}, {"charges": "0/-1", "above_valence_band_eV": null, "below_conduction_band_eV": null}]}}}, "agreement": "No functional gave this defect settled charges or levels, so there are none to compare.", "formation_energy_from_the_elements_in_mid_gap": {"about": "The guest comes from its element at 0 K, and any atom that it replaces returns to its own, so no compound limits their chemical potentials. The Fermi level is in the middle of HSE06's gap, and each method has its own lowest charge there. The elements have r²SCAN's structures and magnetic orders in each method, but for weak moments and moves worth under 0.05 eV, and any change that r²SCAN found in a larger supercell is added in each. Unless it's noted otherwise, the r²SCAN and rev-vdW-DF2 values are VASP's, shifted by our DFT code's difference from it on single points in r²SCAN. The HSE06 value comes from the same code and supercells as its levels, with no dispersion forces. The rev-vdW-DF2 value comes from single points in VASP on r²SCAN's structures and spins, at each charge within 0.5 eV of the lowest in r²SCAN. HSE06's and rev-vdW-DF2's formation energies haven't been checked against measurements.", "r²SCAN": {"program": "VASP, shifted towards our DFT code", "charge": 2, "energy_eV": 5.32}, "HSE06": {"program": "our DFT code", "charge": 2, "energy_eV": 5.14, "by_charge_with_fermi_level_at_valence_band_top_eV": {"+2": -0.46}}, "rev-vdW-DF2": {"program": "VASP, shifted towards our DFT code", "charge": 2, "energy_eV": 5.44}, "agreement": {"on_the_sign": "they agree", "spread_eV": 0.3, "spread_as_percent_of_the_mean_size": 6}}, "explaining_quantities": {"about": "These are for the first supercell, and the charges that came out stable, except those whose energy is only an estimate. Each functional relaxes from the last one's structure, and stops once it's predicted to gain under 8 meV more (16 in r²SCAN, after its first step), so distances may be a few hundredths of an Å off its own minimum, or still the last one's. One k-point can split bonds that should be equal, by as much as 6% for a soft centre in a narrow gap, and so a splitting of that size doesn't show a real distortion. A guest's move off its site may be false too. Orbitals are Kohn–Sham ones at the supercell's one k-point, which misses the band edges, and count from that functional's own valence-band top with no correction for the cell's charge, so they aren't transition levels. The nearest atoms needn't all be bonded.", "host_band_edges_on_r²SCAN's_structure_with_the_mean_potentials_aligned": {"r²SCAN": {"valence_band_top_eV": 0.0, "conduction_band_bottom_eV": 4.91}, "HSE06": {"valence_band_top_eV": -0.65, "conduction_band_bottom_eV": 4.95}}, "host_static_permittivity_in_r²SCAN_principal_values": [7.8, 7.8, 9.2], "r²SCAN": {"moments_and_shares": "within VASP's atomic spheres", "nearest_atoms_of_the_replaced_atom_Å": {"Al": [1.89, 1.89, 1.89, 1.9]}, "by_charge": {"+2": {"is_settled": false, "no_atom_moved_in_this_functional": true, "nearest_atoms_Å": {"Al": [2.35, 2.35, 2.36, 2.48]}, "guest_off_its_site_Å": 0.12, "largest_move_of_a_host_atom_Å": 0.7, "the_cell's_moment_μB": 0, "highest_filled_orbital": {"eV": -0.23, "percent_on_the_guest": 1}, "lowest_empty_orbital": {"eV": 5.35, "percent_on_the_guest": 0}}, "0": {"is_settled": false, "nearest_atoms_Å": {"Al": [2.33, 2.34, 2.48, 2.54]}, "guest_off_its_site_Å": 0.11, "largest_move_of_a_host_atom_Å": 0.71, "the_cell's_moment_μB": 0, "highest_filled_orbital": {"eV": 3.99, "percent_on_the_guest": 0}, "lowest_empty_orbital": {"eV": 5.64, "percent_on_the_guest": 1}}, "-1": {"is_settled": false, "nearest_atoms_Å": {"Al": [2.34, 2.47, 2.47, 2.56]}, "guest_off_its_site_Å": 0.08, "largest_move_of_a_host_atom_Å": 0.7, "the_cell's_moment_μB": 1, "moment_on_the_guest_μB": 0.0, "highest_filled_orbital": {"eV": 3.99, "percent_on_the_guest": 0}, "lowest_empty_orbital": {"eV": 5.6, "percent_on_the_guest": 1}}}}, "HSE06": {"moments_and_shares": "Hirshfeld's and Voronoi's, in our DFT code", "nearest_atoms_of_the_replaced_atom_Å": {"Al": [1.89, 1.89, 1.89, 1.9]}, "by_charge": {"+2": {"is_settled": false, "nearest_atoms_Å": {"Al": [2.34, 2.34, 2.35, 2.49]}, "guest_off_its_site_Å": 0.11, "largest_move_of_a_host_atom_Å": 0.71, "the_cell's_moment_μB": 0, "highest_filled_orbital": {"eV": -0.24, "percent_on_the_guest": 1}, "lowest_empty_orbital": {"eV": 6.09, "percent_on_the_guest": 0}}, "0": {"is_settled": false, "nearest_atoms_Å": {"Al": [2.35, 2.36, 2.48, 2.52]}, "guest_off_its_site_Å": 0.12, "largest_move_of_a_host_atom_Å": 0.7, "the_cell's_moment_μB": 0, "highest_filled_orbital": {"eV": 4.21, "percent_on_the_guest": 0}, "lowest_empty_orbital": {"eV": 6.34, "percent_on_the_guest": 1}}, "-1": {"is_settled": false, "nearest_atoms_Å": {"Al": [2.35, 2.47, 2.47, 2.54]}, "guest_off_its_site_Å": 0.09, "largest_move_of_a_host_atom_Å": 0.69, "the_cell's_moment_μB": 1, "moment_on_the_guest_μB": 0.0, "highest_filled_orbital": {"eV": 4.22, "percent_on_the_guest": 0}, "lowest_empty_orbital": {"eV": 6.31, "percent_on_the_guest": 1}}}}, "DD-RSH-CAM": {"moments_and_shares": "Hirshfeld's and Voronoi's, in our DFT code", "nearest_atoms_of_the_replaced_atom_Å": {"Al": [1.89, 1.89, 1.89, 1.9]}, "by_charge": {"+2": {"is_settled": false, "nearest_atoms_Å": {"Al": [2.34, 2.34, 2.35, 2.5]}, "guest_off_its_site_Å": 0.11, "largest_move_of_a_host_atom_Å": 0.71, "the_cell's_moment_μB": 0, "highest_filled_orbital": {"eV": -0.26, "percent_on_the_guest": 1}, "lowest_empty_orbital": {"eV": 7.02, "percent_on_the_guest": 0}}, "0": {"is_settled": false, "nearest_atoms_Å": {"Al": [2.35, 2.36, 2.48, 2.53]}, "guest_off_its_site_Å": 0.12, "largest_move_of_a_host_atom_Å": 0.7, "the_cell's_moment_μB": 0, "highest_filled_orbital": {"eV": 4.45, "percent_on_the_guest": 0}, "lowest_empty_orbital": {"eV": 7.26, "percent_on_the_guest": 1}}, "-1": {"is_settled": false, "nearest_atoms_Å": {"Al": [2.36, 2.47, 2.48, 2.54]}, "guest_off_its_site_Å": 0.08, "largest_move_of_a_host_atom_Å": 0.69, "the_cell's_moment_μB": 1, "moment_on_the_guest_μB": 0.0, "highest_filled_orbital": {"eV": 4.46, "percent_on_the_guest": 0}, "lowest_empty_orbital": {"eV": 7.25, "percent_on_the_guest": 1}}}}}, "structure": {"host": {"relaxed_in": "r²SCAN", "relaxed_by": "our DFT code", "cell": {"a": 3.107, "c": 4.979}, "sites": [["Al", "2b", "1/3", "2/3", 0], ["N", "2b", "1/3", "2/3", 0.3816]], "starting_structure": "a measured one from the Crystallography Open Database"}, "defect_in_r²SCAN": {"supercell_vectors_Å": [[7.768, 2.691, -4.979], [-1.554, 8.072, -4.979], [7.768, 2.691, 4.979]], "the_16_nearest_atoms_from_the_guest_by_charge_Å": {"+2, not settled": [["Al", -0.01, 2.18, 0.88], ["Al", -1.9, -1.08, 0.88], ["Al", 1.89, -1.09, 0.88], ["Al", 0.0, 0.0, -2.48], ["N", -1.6, -0.91, -2.44], ["N", 1.59, -0.92, -2.44], ["N", -0.01, 1.85, -2.44], ["N", -1.58, -2.71, 0.12], ["N", 1.56, 2.72, 0.12], ["N", 1.58, -2.73, 0.12], ["N", 3.15, 0.0, 0.12], ["N", -1.58, 2.74, 0.12], ["N", -3.17, 0.0, 0.12], ["N", 1.56, -0.9, 2.69], ["N", -0.01, 1.81, 2.69], ["N", -1.58, -0.89, 2.69]], "0, not settled": [["Al", 1.88, -1.13, 0.77], ["Al", -1.86, -1.16, 0.83], ["Al", 0.01, -0.07, -2.48], ["Al", 0.02, 2.37, 0.9], ["N", -1.63, 2.57, -0.01], ["N", 1.66, 2.55, -0.02], ["N", 0.02, 1.76, -2.53], ["N", -1.59, -0.99, -2.48], ["N", 1.62, -0.99, -2.48], ["N", -3.15, -0.09, 0.07], ["N", 1.58, -0.96, 2.57], ["N", -0.01, 1.68, 2.7], ["Al", 0.02, -0.1, 3.21], ["N", 1.59, -2.8, 0.08], ["N", -1.6, -2.8, 0.1], ["N", -1.55, -1.0, 2.64]], "-1, not settled": [["Al", -1.9, -1.11, 0.79], ["Al", -0.07, -0.03, -2.47], ["Al", 2.01, -1.21, 0.8], ["Al", -0.05, 2.4, 0.86], ["N", 1.59, 2.6, -0.06], ["N", -1.68, 2.6, -0.06], ["N", 1.48, -0.9, 2.57], ["N", 1.54, -0.94, -2.53], ["N", -0.06, 1.8, -2.57], ["N", 1.44, -2.79, -0.01], ["N", 3.15, 0.0, -0.03], ["N", -1.67, -0.94, -2.51], ["Al", -0.08, -0.05, 3.18], ["N", -0.09, 1.73, 2.67], ["N", -3.2, -0.07, 0.03], ["N", -1.68, -2.76, 0.07]]}}}, "notes": {"on all the methods": ["Charges from +2 to −4 were calculated, in a supercell of 64 atoms whose images lie 9.6 Å apart. There, at one mean-value k-point, away from Γ, VASP relaxed 82 defect structures with PBEsol, and then, with r²SCAN, the best at each charge that the defect held. A relaxation stops, often at its first step in the second functional, once it is predicted to gain under 4 meV more in the first or 8 meV in the second (16 after its first step), and that gain is counted. One that runs out of steps may have up to 50 meV left. The size correction (after Kumagai and Oba) uses a static permittivity of 7.8 to 9.2 by axis. Of the structures in PBEsol, 44 began from random distortions, at charges of +2, +1, 0, −1 and −2. Where PBEsol left other forms near the best there, the lowest few were relaxed in r²SCAN too. Last, two in PBEsol began from the best structure of a nearby charge. That stage, with its finds carried to nearby charges, lowered the first supercell's own state by 0.21 eV at −1.", "At a charge of −2 the larger supercell changed the energy by far more than is usual, so the two cells may have relaxed to different structures, and the energies and levels there are less sure.", "Only the nearest neighbours are listed, so longer bonds may be left out.", "Every value leaves out spin–orbit coupling, which in r²SCAN hardly changes the host's gap.", "The host was relaxed with its symmetry kept. On a coarser k-mesh that both codes took, VASP's gap with the supercell's PAW files differs from our DFT code's in HSE06 by −0.013 eV (−0.2%), and in DD-RSH-CAM by −0.056 eV (−0.9%). The conduction-band bottom is set by our DFT code's gap, so depths below it from VASP's cells would change by as much against VASP's own.", "DD-RSH-CAM's share of exact exchange comes from the electronic permittivity in r²SCAN, and wasn't made self-consistent. Fitted to the screening in the random-phase approximation on r²SCAN's bands, its inverse range is 1.43 Å⁻¹.", "The search can still miss a lower structure. In 91 settled defects of a random sample, twelve further random starting structures at each charge that they held lowered the least energy at some Fermi level by over 0.1 eV in 11, in r²SCAN's first supercell. The median of those falls was 0.4 eV (17% of the gap), and the largest 1.9 eV. Counting unstable charges too, 27 of 424 states fell by over 0.1 eV. This record's values include no such further random structures.", "At a charge of −1, the stage with random starts replaced the search's earlier state, for a gain of under 0.5 eV. That earlier state didn't go on to any larger supercell or hybrid, where it could be the lower. ", "To scale any error here, 0.1 eV is 1.8% of this crystal's gap in HSE06. The tests and other runs of ours that the methods' notes cite mostly used earlier builds of the programs."], "on r²SCAN": ["Aligned by the mean electrostatic potential, HSE06's valence-band top lies 0.65 eV below r²SCAN's, and its conduction-band bottom 0.04 eV above r²SCAN's, whose gap is 4.91 eV with the supercell's settings. Unless it is said below, a deep level stays put while those edges move, so its depth changes by that edge's shift.", "With r²SCAN, VASP also relaxed the states that are stable or nearly so in a larger supercell, of 156 atoms whose images lie 12.3 Å apart, and corrected them likewise. That changed their energies by −0.16 eV at +2, +0.07 eV at 0, −0.04 eV at −1 and +0.66 eV at −2. The results include those changes, while the structures and the relaxation that follows a capture are the first cell's. Any other charge takes the change of the nearest one that was repeated. Counting from the valence-band top, the first cell alone gave (+2/0) unsettled at 4.90 eV; (0/−1) at 5.45 eV. Not all of that is settled. A still larger cell might move (0/−1) and the formation energy by up to as much again, either way.", "The level (+2/+1) isn't settled: at a charge of +1, the search for a trapped electron found, as its lowest, one that has at most a quarter of its orbital on any one atom, and whose depth this method can't give. Such a carrier can still be a small polaron that one atom shares with its neighbours. By r²SCAN or r²SCAN+rVV10, with the self-interaction taken out, most that we examined had over two thirds of their orbital on seven atoms. Whatever that state's energy, the charges +2 and 0 cross 5.02 eV above the valence-band top and 0.58 eV below the conduction-band bottom.", "At a charge of +2, it has 4 Al at 2.35 to 2.48 Å, where N had 4 Al at 1.89 Å, and one Al atom has moved 0.7 Å away from the defect's site. At a charge of 0, it has 4 Al at 2.33 to 2.54 Å, where N had 4 Al at 1.89 Å, and 2 Al atoms have moved 0.6 to 0.7 Å away from the defect's site. At a charge of −1, with one unpaired electron and 57% of the atoms' spin on one Al and three N, it has 4 Al at 2.34 to 2.56 Å, where N had 4 Al at 1.89 Å.", "The following capture's numbers are only for information, and aren't settled, since the energy of one of its two charges isn't. At a charge of −1 the defect can capture a hole from the valence-band top, which frees 5.34 eV. The atoms then move, by 2.0 amu^½ Å in mass-weighted distance, and give 1.25 eV to phonons, so the emission peaks at 4.09 eV. Of that relaxation, 0.18 eV is the correction for the cell's size, mostly for the ions' polarisation beyond it. The motion and its forces are only those within the cell. By the forces that set off that motion, the phonons' mean energy is 61 meV, and so the Huang–Rhys factor is 21. That makes the band 0.65 eV wide at half its height in the cold, and 0.71 eV at 300 K. The two states' parabolas cross 3.3 eV up, which is the classical barrier to capture without light. Any error in HSE06's gap passes into these energies.", "These further numbers aren't settled. A state at a charge of +1 isn't counted, since a carrier might trap itself more deeply. If it is counted, then by r²SCAN's own states, at +2, +1, 0, −1, −2, −3 and −4, (+2/+1) lies 0.93 eV below the conduction-band bottom, and (+1/−1) lies 0.25 eV below the conduction-band bottom. At a charge of +1 the search for a trapped electron found one that is bound by 1.46 eV, but only 21% of it lies on its leading atom. The distortion that traps the electron costs 1.47 eV, so that its light would peak at 2.67 eV.", "Whether a charge more negative than +1 is stable isn't known, since that turns on an energy that this method can't give.", "These numbers aren't settled, and are only for information. The charges that came out stable are +2, 0 and −1. With the Fermi level at the valence-band top, the formation energy came out at 3.48 eV or less at a charge of +1, 8.17 eV at 0, 13.51 eV at −1, 20.08 eV at −2, 26.50 eV at −3 and 32.94 eV at −4. A bound isn't a run's energy, but that of the next charge with a weakly bound carrier added. Counted from the valence-band top, the runs put the level (+2/0) at 5.02 eV and the level (0/−1) at 5.34 eV.", "Br₂ and N₂ are taken as no richer than at 1000 K and 1 bar, and all else is at 0 K. With the Fermi level less than 0.93 eV above the valence-band top its energy is below zero, so it would form until it had pushed the Fermi level back.", "The supercell's shape and volume were held, and the strain around this Br reaches its images, so the formation energies may be too high or too low.", "HSE06 often makes so wide a gap too narrow, by a few tenths of an eV or, in the widest, by over 2 eV, so levels may lie further from one edge or both than is given, and one just inside the true gap may be missed. The edges' error also passes into the formation energies of charged states, and of those with a shallow or localised carrier.", "The chemical potentials rest on energies at 0 K in r²SCAN, by our DFT code, of the elements, the host and any competing phases, each relaxed within its symmetry and searched for lower magnetic states in small cells. Those phases were picked from lists of known and predicted crystals by earlier calculations and learned potentials' estimates, so one may have been missed. Unmeasured cells that seem to be only the host with a little of the guest weren't counted.", "The potentials depend on a compound that is made of molecules, and is counted as a solid at 0 K. If it's a gas in a real growth, the defect's cost could differ by an eV or more."], "on HSE06": ["Our DFT code then relaxed the perfect cell and seven of the defect's structures in HSE06, on the same lattice. The perfect cell's atoms hardly moved. The valence-band top and the gap of 5.60 eV are HSE06's by our DFT code for the crystal's own cell, whose atoms were relaxed likewise, but on a k-mesh and with its symmetry kept. That hardly changed the gap.", "At each structure's end our DFT code searched for a lower electronic state, with the net spin free. The atoms were held in that search, so it can miss a state that is lower only once they have moved. For the states that count it found none more than 0.03 eV lower.", "With r²SCAN, VASP also relaxed the states that are stable or nearly so in a larger supercell, of 156 atoms whose images lie 12.3 Å apart, and corrected them likewise. That changed their energies by −0.16 eV at +2, +0.07 eV at 0, −0.04 eV at −1 and +0.66 eV at −2. HSE06 wasn't run in that cell, and its energies at those charges are given the same changes. A still larger cell might move a level by up to as much again, either way. Any other charge takes the change of the nearest one that was repeated.", "As the Fermi level rises through the gap, the defect's charge seems to go from +2 to 0, then −1. (+2/0) isn't settled: at a charge of +1, the search for a trapped electron found, as its lowest, one that has at most a quarter of its orbital on any one atom, and whose depth this method can't give. Such a carrier can still be a small polaron that one atom shares with its neighbours. By r²SCAN or r²SCAN+rVV10, with the self-interaction taken out, most that we examined had over two thirds of their orbital on seven atoms. Whatever that state's energy, the charges +2 and 0 cross 4.92 eV above the valence-band top and 0.68 eV below the conduction-band bottom. The charge of 0 may not be stable at all, since the state at a charge of +1 may lie lower. (0/−1) isn't settled, and came out 5.31 eV above the valence-band top and 0.29 eV below the conduction-band bottom.", "Counting from the valence-band top, the study from r²SCAN's energies, in the same gap, has (+2/0) unsettled at 5.02 eV; (0/−1) at 5.34 eV. Not all of that study's levels are settled.", "At a charge of +2, it has 4 Al at 2.34 to 2.49 Å, where N had 4 Al at 1.89 Å, and one Al atom has moved 0.7 Å away from the defect's site. At a charge of 0, it has 4 Al at 2.35 to 2.52 Å, where N had 4 Al at 1.89 Å, and 2 Al atoms have moved 0.6 to 0.7 Å away from the defect's site. At a charge of −1, with one unpaired electron and 47% of the atoms' spin on three Al, it has 4 Al at 2.35 to 2.54 Å, where N had 4 Al at 1.89 Å.", "The defect's own relaxation in HSE06 gained 0.00 eV at +2, 0.01 eV at 0, 0.01 eV at −1, 0.01 eV at −2, 0.01 eV at −3 and 0.03 eV at −4.", "The following capture's numbers are only for information, and aren't settled, since its level isn't. At a charge of −1 the defect can capture a hole from the valence-band top, which frees 5.31 eV. The atoms then move, by 1.9 amu^½ Å in mass-weighted distance, and give 1.22 eV to phonons, so the emission peaks at 4.09 eV. Of that relaxation, 0.17 eV is the correction for the cell's size, mostly for the ions' polarisation beyond it. The motion and its forces are only those within the cell. By the forces that set off that motion, the phonons' mean energy is 70 meV, and so the Huang–Rhys factor is 17. That makes the band 0.69 eV wide at half its height in the cold, and 0.74 eV at 300 K. The two states' parabolas cross 3.4 eV up, which is the classical barrier to capture without light. Any error in HSE06's gap passes into these energies.", "These further numbers aren't settled. A state at a charge of +1 isn't counted, since a carrier is held only weakly or loosely, and a distortion that wasn't calculated might trap it. If it is counted, then by HSE06's own states, at +2, +1, 0, −1, −2, −3 and −4, (+2/+1) lies 0.94 eV below the conduction-band bottom, and (+1/0) lies 0.42 eV below the conduction-band bottom.", "HSE06 often makes so wide a gap too narrow, by a few tenths of an eV or, in the widest, by over 2 eV, so levels may lie further from one edge or both than is given, and one just inside the true gap may be missed."], "on DD-RSH-CAM": ["Our DFT code then relaxed the perfect cell and nine of the defect's structures in DD-RSH-CAM, on the same lattice. The perfect cell's atoms hardly moved. The valence-band top and the gap of 6.40 eV are DD-RSH-CAM's by our DFT code for the crystal's own cell, whose atoms were relaxed likewise, but on a k-mesh and with its symmetry kept. That hardly changed the gap. DD-RSH-CAM's share of exact exchange falls from 100% at short range to 24% at long range, which is the inverse of the crystal's electronic permittivity, and is half way between at 0.3 Å.", "At each structure's end our DFT code searched for a lower electronic state, with the net spin free. The atoms were held in that search, so it can miss a state that is lower only once they have moved. For the states that count it found none more than 0.03 eV lower.", "With r²SCAN, VASP also relaxed the states that are stable or nearly so in a larger supercell, of 156 atoms whose images lie 12.3 Å apart, and corrected them likewise. That changed their energies by −0.16 eV at +2, +0.07 eV at 0, −0.04 eV at −1 and +0.66 eV at −2. DD-RSH-CAM wasn't run in that cell, and its energies at those charges are given the same changes. A still larger cell might move a level by up to as much again, either way. Any other charge takes the change of the nearest one that was repeated.", "As the Fermi level rises through the gap, the defect's charge seems to go from +2 to 0, then −1. (+2/0) isn't settled: at a charge of +1, the search for a trapped electron found, as its lowest, one that has at most a quarter of its orbital on any one atom, and whose depth this method can't give. Such a carrier can still be a small polaron that one atom shares with its neighbours. By r²SCAN or r²SCAN+rVV10, with the self-interaction taken out, most that we examined had over two thirds of their orbital on seven atoms. Whatever that state's energy, the charges +2 and 0 cross 5.56 eV above the valence-band top and 0.84 eV below the conduction-band bottom. The charge of 0 may not be stable at all, since the state at a charge of +1 may lie lower. (0/−1) isn't settled, and came out 5.94 eV above the valence-band top and 0.46 eV below the conduction-band bottom.", "Counting from the valence-band top, the study from r²SCAN's energies, in HSE06's gap of 5.6 eV, has (+2/0) unsettled at 5.02 eV; (0/−1) at 5.34 eV. That puts (0/−1) 0.26 eV below HSE06's conduction-band bottom. Not all of that study's levels are settled.", "At a charge of +2, it has 4 Al at 2.34 to 2.50 Å, where N had 4 Al at 1.89 Å, and one Al atom has moved 0.7 Å away from the defect's site. At a charge of 0, it has 4 Al at 2.35 to 2.53 Å, where N had 4 Al at 1.89 Å, and 2 Al atoms have moved 0.7 Å away from the defect's site. At a charge of −1, with one unpaired electron and 47% of the atoms' spin on three Al, it has 4 Al at 2.36 to 2.54 Å, where N had 4 Al at 1.89 Å.", "The defect's own relaxation in DD-RSH-CAM gained 0.01 eV at +2, 0.01 eV at 0, 0.02 eV at −1, 0.03 eV at −2, 0.03 eV at −3 and 0.07 eV at −4.", "The following capture's numbers are only for information, and aren't settled, since its level isn't. At a charge of −1 the defect can capture a hole from the valence-band top, which frees 5.94 eV. The atoms then move, by 1.8 amu^½ Å in mass-weighted distance, and give 1.25 eV to phonons, so the emission peaks at 4.69 eV. Of that relaxation, 0.17 eV is the correction for the cell's size, mostly for the ions' polarisation beyond it. The motion and its forces are only those within the cell. By the forces that set off that motion, the phonons' mean energy is 73 meV, and so the Huang–Rhys factor is 17. That makes the band 0.71 eV wide at half its height in the cold, and 0.76 eV at 300 K. The two states' parabolas cross 4.4 eV up, which is the classical barrier to capture without light. Any error in DD-RSH-CAM's gap passes into these energies.", "These further numbers aren't settled. A state at a charge of +1 isn't counted, since a carrier is held only weakly or loosely, and a distortion that wasn't calculated might trap it. If it is counted, then by DD-RSH-CAM's own states, at +2, +1, 0, −1, −2, −3 and −4, (+2/+1) lies 1.11 eV below the conduction-band bottom, and (+1/0) lies 0.57 eV below the conduction-band bottom."]}, "run_times": ["HSE06 single point, with a search for lower states, in our DFT code (64 atoms): 76 s on 8 vCPUs (AMD EPYC).", "HSE06 relaxation, with a search for lower states, in our DFT code, 8 runs (64 atoms): 37 to 440 s each on 8 vCPUs (AMD EPYC, Intel Xeon).", "HSE06 band edges of the host in our DFT code, 2 runs (4 atoms): 5 to 7 s each on 16 vCPUs (AMD EPYC, Intel Xeon).", "HSE06 relaxation of the host's own cell in our DFT code (4 atoms): 16 s on 8 vCPUs (Intel Xeon).", "DD-RSH-CAM single point, with a search for lower states, in our DFT code (64 atoms): 127 s on 8 vCPUs (AMD EPYC).", "DD-RSH-CAM relaxation, with a search for lower states, in our DFT code, 10 runs (64 atoms): 60 to 1,602 s each on 8 vCPUs (AMD EPYC, Intel Xeon).", "DD-RSH-CAM band edges of the host in our DFT code (4 atoms): 6 s on 16 vCPUs (AMD EPYC).", "DD-RSH-CAM relaxation of the host's own cell in our DFT code (4 atoms): 20 s on 8 vCPUs (Intel Xeon).", "HSE06 single point, with a search for lower states, in our DFT code (64 atoms): 9 s on one H200.", "DD-RSH-CAM single point, with a search for lower states, in our DFT code (64 atoms): 14 s on one H200.", "HSE06 single point of a reference in our DFT code, 2 runs (2 to 4 atoms): 8 to 24 s each on 8 vCPUs (AMD EPYC).", "r²SCAN single point, with a search for lower states, in our DFT code, 4 runs (64 atoms): 22 to 36 s each on 8 vCPUs (AMD EPYC).", "r²SCAN single point of a reference in our DFT code, 2 runs (2 to 4 atoms): 3 to 4 s each on 8 vCPUs (AMD EPYC)."]}